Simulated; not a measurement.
{"formula": "Y2ScIn9", "space_group": "P4/mmm", "property": "electric field gradients and quadrupole couplings", "method": {"name": "r²SCAN", "program": "dft", "known_error": "In our tests on 74 crystals, 83 quadrupole couplings of various elements lay typically 10% from the measured ones, and within 25% four times in five, though small ones can be far off."}, "notes": ["The gradients are for atoms at rest. Vzz is the tensor's principal value of largest size. A coupling is the size of eQVzz/h, for the isotope's tabulated quadrupole moment Q (Stone, IAEA, INDC(NDS)-0833, 2021). A site's number counts its element's sites in the structure's order.", "Spin–orbit coupling is left out, which can move the gradients at and beside In. In our tests it moved some heavy elements' by next to nothing, and Bi's in Bi₂Se₃ by over half."], "caution": "Some of these results are doubtful; see the notes after them.", "values": {"sites": {"Y": {"Vzz_1e21_V_per_m2": 0.57, "asymmetry": 0.0}, "Sc": {"Vzz_1e21_V_per_m2": -0.52, "asymmetry": 0.0, "isotope": "45Sc", "quadrupole_coupling_size_MHz": 2.75, "highest_NQR_line_MHz": 0.589}, "In1": {"Vzz_1e21_V_per_m2": 9.4, "asymmetry": 0.0, "Vzz_axis": "along c", "isotope": "115In", "quadrupole_coupling_size_MHz": 175, "highest_NQR_line_MHz": 29.2}, "In2": {"Vzz_1e21_V_per_m2": 11.3, "asymmetry": 0.05, "Vzz_axis": "at right angles to c", "isotope": "115In", "quadrupole_coupling_size_MHz": 210, "highest_NQR_line_MHz": 35.0}, "In3": {"Vzz_1e21_V_per_m2": 12.2, "asymmetry": 0.0, "Vzz_axis": "along c", "isotope": "115In", "quadrupole_coupling_size_MHz": 228, "highest_NQR_line_MHz": 38.0}, "In4": {"Vzz_1e21_V_per_m2": 11.5, "asymmetry": 0.03, "Vzz_axis": "at right angles to c", "isotope": "115In", "quadrupole_coupling_size_MHz": 214, "highest_NQR_line_MHz": 35.6}}}, "structure": {"cell": {"a": 4.577, "c": 13.725}, "sites": [["Y", "2g", 0, 0, 0.3298], ["Sc", "1a", 0, 0, 0], ["In", "1c", 0.5, 0.5, 0], ["In", "2e", 0, 0.5, 0.5], ["In", "2h", 0.5, 0.5, 0.3314], ["In", "4i", 0, 0.5, 0.1601]], "relaxed_in": "r²SCAN", "starting_structure": "a calculated one from the Alexandria database"}, "ground_state": {"method": "r²SCAN", "program": "dft", "energy_above_hull_meV_per_atom": 2, "magnetic_order": "none"}, "notes_on_the_results": {"notes": ["By Löwdin's projections, In2's p orbital along the axis of Vzz holds 0.56 electrons, and the two across it 0.73 each on average; In3's p orbital along the axis of Vzz holds 0.55 electrons, and the two across it 0.73 each on average; In4's p orbital along the axis of Vzz holds 0.57 electrons, and the two across it 0.75 each on average. These counts move charge from anions to cations, so they compare only between sites with like neighbours, and to about 0.03 electron. In our tests an imbalance of under 0.2 electron followed the gradient poorly.", "At Y and Sc, a coarser mesh of k-points may change the gradient by up to a quarter, or by 0.04 × 10²¹ V/m² where it is small."]}, "run_times": {"this_property": ["r²SCAN single point with electric field gradients (12 atoms, 726 k-points): 8 s on 16 vCPUs (AMD EPYC).", "r²SCAN single point with electric field gradients (12 atoms, 324 k-points): 22 s on 4 vCPUs (AMD EPYC).", "r²SCAN single point (12 atoms, 324 k-points): 33 s on 4 vCPUs (AMD EPYC).", "Together these used 5.8 vCPU-minutes."]}}